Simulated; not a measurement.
{"formula": "Nb5GeB2", "space_group": "I4/mcm", "property": "plasma frequency and Fermi velocity", "method": {"name": "r²SCAN", "program": "The DFT code and BoltzTraP2 26.3.1", "known_error": "In our tests on 28 metals, its plasma frequencies missed the measured ones by 13% in the median and were mostly too high, most of all in the magnets Fe and FeSn, at 1.7 and 2.6 times the measured."}, "notes": ["BoltzTraP2 interpolated the bands from 288 irreducible k-points. The sums over the Fermi surface are at 300 K, without spin–orbit coupling. The plasma frequency is Drude's, unscreened. All electrons are taken to have one mean free path λ, which isn't calculated. Correlations that make electrons heavier are left out."], "values": {"plasma_frequency_eV": 3.09, "rms_fermi_velocity_1e5_m_per_s": 3.78, "resistivity_times_mean_free_path_1e-16_ohm_m2": 20.6, "lowest_plasma_frequency_eV": 2.96, "highest_plasma_frequency_eV": 3.16, "resistivity_times_mean_free_path_along_best_axis_1e-16_ohm_m2": 19.6, "resistivity_times_mean_free_path_along_worst_axis_1e-16_ohm_m2": 22.9}, "structure": {"cell": {"a": 6.278, "c": 11.706}, "sites": [["Nb", "4c", 0, 0, 0], ["Nb", "16l", 0.1683, 0.6683, 0.1359], ["Ge", "4a", 0, 0, 0.25], ["B", "8h", 0.386, 0.886, 0]], "relaxed_in": "r²SCAN", "starting_structure": "a calculated one, made by putting other elements into a structure from the Materials Project or the Crystallography Open Database and relaxing it with the learned potential PET-OMat"}, "ground_state": {"method": "r²SCAN", "program": "dft", "energy_above_hull_meV_per_atom": 0, "magnetic_order": "none"}, "notes_on_the_results": {"notes": ["The plasma frequency is 3.16 eV in the ab plane and 2.96 along c, with a root mean square of 3.09. On their own k-mesh, these sums have 0.37 states per eV and atom at the Fermi level.", "The resistivity times λ is 19.6 × 10⁻¹⁶ Ω m² in the ab plane and 22.9 along c, with a harmonic mean of 20.6."]}, "run_times": {"this_property": ["r²SCAN single point with band energies, 5 runs (16 atoms, 200 k-points): from 8 s (bands at 46 k-points) to 28 s (bands at 320 k-points) on 16 vCPUs (AMD EPYC), summing to 92 s.", "BoltzTraP2, band interpolation and Boltzmann transport, 3 runs (16 atoms, 8 bands): from 3 s (46 irreducible k-points) to 4 s (288 irreducible k-points) on 4 vCPUs (Intel Xeon), summing to 10 s.", "Together these used 25 vCPU-minutes."]}}